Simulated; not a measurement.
{"title": "The resistivity that dilute N adds to RhAl", "method": "Plane-wave PAW DFT in our DFT code, at 570 eV with a Fermi–Dirac smearing of 0.1 eV. In a small cell of 64 sites, r²SCAN relaxed each defect from one or more shaken starts with no symmetry, and the lowest end was searched for lower electronic and magnetic states in each functional but LAK, which is run without spin, and only where r²SCAN finds no moment. A moment that gains under 0.01 eV is dropped. That form, and up to two within 0.2 eV of it, were then relaxed with their symmetry held in a large cell of 216 sites at the crystal's own lattice, which chose between them. The resistivity is that of a lone defect in the infinite metal, to all orders in the large cell's self-consistent potential (on 3×3×3 k-points), and is averaged over its equivalent sites and orientations. One at.% is one defect for each 100 of the crystal's atoms. At the Al site, a separate search in that small cell began with the guest in holes beside the empty site, or in the place of an unlike neighbour that had moved onto it. A few of its lowest new ends were further starts, and were ranked in the large cell too. One is taken if it's lower by about 0.02 eV or more. At the Al site, that search had one more start, which was modelled on the lowest form of a wider search of ours, in which learned potentials proposed forms and VASP relaxed them. At the Al site, a lower form of another sort, with the guest well off that site or a host atom off its own, is given separately, as a pair. Its gain is from the final runs, while the energies of the next lowest ends are the relaxations', so the two can differ. PBEsol, RPBE and LAK take the same structure, scaled to their own volume of the crystal. It's the cold, dilute limit, with no phonons, clusters or Kondo effect, and with no spin–orbit coupling unless that is named.", "our tests": "In our r²SCAN tests on about ten symmetric defects in six good metals, a denser mesh or a smearing of 0.04 eV changed the resistivity by at most 2%, and a cell of half the size by at most 4% (or 5% for one very weak scatterer). On 28 impurities' places, about twice as many fresh starts of the same kinds found nothing lower by more than about 0.01 eV, but other kinds of start often did. The functionals' spread is no bound on the error. Every guest between the sites also had a separate search, which began with it in a host atom's place. That found a lower form for about one in twelve, all in compounds, and their records give that form or tell of it. About half of all the guests between the sites also had a wider search in VASP, which led to a form lower than ours for about 4% of them, so some of the rest probably have one too. Where H, B, C, N, O, F, P, S, Cl or Ar stands for a host atom, it was also searched from farther off that site. That found a lower form or pair at about one site in five, as their records say. Other guests had that search only in a few roomy hosts. About 600 of the searched sites also had a wider search in VASP, which led to a still lower form or pair at about 4% of them, so some of the rest probably have one too.", "lab check": "This method passed its lab check on elemental metals. The main method differed from the measured residual resistivities of 67 solutes and vacancies, in 12 elemental metals, by 30% on average, where our limit for passing is 35%. The 6 vacancies were off by a factor of 1.6 on average (5 too high), and the 12 solutes in cobalt by a factor of 1.6 on average (11 too low). The worst was a magnetic solute, too low by a factor of 4.9 in r²SCAN, but within a quarter in three other functionals. The main method differed from 6 less certain values, among them Ru's only two, by a factor of 2.3 on average. We found no measurement for Rh, Ir or a compound.", "host": {"formula": "RhAl", "structure": "CsCl type", "space group": "Pm-3m (221)", "a, b and c in r²SCAN, Å": [2.979, 2.979, 2.979]}, "defects": [{"defect": "N between the sites", "the added resistivity in the dilute limit, in µΩ·cm per at.%, as a mean over directions": {"r²SCAN": 38.1, "PBEsol": 36.4, "RPBE": 35.4, "LAK": 40.4}, "the methods' range, as % of their mean": 13, "that resistivity from the small cell, in r²SCAN": {"relaxed": 39.0}, "the relaxed defect, in r²SCAN": {"nearest atoms' distances from it, Å (and those of their sites in the perfect crystal)": ["2 Al at 1.78 (1.49)", "4 Rh at 2.20 (2.11)"], "largest move of a host atom, Å": 0.29, "swelling of the crystal at a fixed number of sites, Å³, from the stress": 11.4, "Bader charge, e": -1.8, "host atoms' median Bader charges, e": {"Rh": -2.15, "Al": 2.15}}, "search": {"starts": 5, "of which ended in this form": 3, "next lowest ends, in r²SCAN": [{"eV higher, in the large cell": 0.02, "nearest atoms": {"Rh": 2, "Al": 4}, "shortest distance, Å": 1.98}]}, "doubts": ["Some of these results are doubtful; see the notes after them."], "notes_on_the_results": {"doubts": ["Another form lies within 0.04 eV, and may be the real one."]}}, {"defect": "N bound to a vacancy on the Rh site", "the added resistivity in the dilute limit, in µΩ·cm per at.%, as a mean over directions": {"r²SCAN": 18.9, "PBEsol": 18.7, "RPBE": 18.1, "LAK": 19.8}, "the methods' range, as % of their mean": 9, "that resistivity from the small cell, in r²SCAN": {"relaxed": 21.7, "with the host's atoms left on their sites": 37.2}, "the relaxed defect, in r²SCAN": {"nearest atoms' distances from it, Å (and those of their sites in the perfect crystal)": ["4 Al at 1.95 (2.13)", "1 Rh at 2.08 (1.78)"], "largest move of a host atom, Å": 0.3, "distance from the site's middle, Å": 1.2, "swelling of the crystal at a fixed number of sites, Å³, from the stress": -0.6, "Bader charge, e": -2.25, "host atoms' median Bader charges, e": {"Rh": -2.14, "Al": 2.15}}, "search": {"starts": 6, "of which ended in this form": 6}, "doubts": ["Some of these results are doubtful; see the notes after them."], "notes_on_the_results": {"doubts": ["Its r²SCAN energy of formation is about 0.3 eV lower than in the small cell, and so may not have converged."]}}, {"defect": "N beside a vacancy on the Al site", "the added resistivity in the dilute limit, in µΩ·cm per at.%, as a mean over directions": {"r²SCAN": 37.7, "PBEsol": 37.5, "RPBE": 39.0, "LAK": 38.8}, "the methods' range, as % of their mean": 4, "that resistivity from the small cell, in r²SCAN": {"relaxed": 35.3, "with the host's atoms left on their sites": 44.2}, "the relaxed defect, in r²SCAN": {"nearest atoms' distances from it, Å (and those of their sites in the perfect crystal)": ["1 Al at 1.81 (1.54)", "4 Rh at 2.09 (2.11)"], "largest move of a host atom, Å": 0.27, "distance from the site's middle, Å": 1.44, "swelling of the crystal at a fixed number of sites, Å³, from the stress": 0.9, "Bader charge, e": -1.38, "host atoms' median Bader charges, e": {"Rh": -2.14, "Al": 2.15}}, "search": {"starts": 6, "of which ended in this form": 6}, "doubts": ["Some of these results are doubtful; see the notes after them."], "notes_on_the_results": {"doubts": ["In r²SCAN it's only metastable, since the same atoms are 0.17 eV lower as a pair: N at a vacancy of Rh, near Rh on the Al site."]}}], "lower pairs": [{"defect": "N at a vacancy of Rh, near Rh on the Al site", "the added resistivity in the dilute limit, in µΩ·cm per at.%, as a mean over directions": {"r²SCAN": 72.5, "PBEsol": 69.8, "RPBE": 67.5, "LAK": 77.0}, "the methods' range, as % of their mean": 13, "its energy less that of N beside a vacancy on the Al site, which has the same atoms, eV": {"r²SCAN": -0.17, "PBEsol": -0.26, "RPBE": -0.27}, "that resistivity from the small cell, in r²SCAN": {"relaxed": 76.2}, "the relaxed defect, in r²SCAN": {"nearest atoms' distances from it, Å (and those of their sites in the perfect crystal)": ["1 Al at 1.92 (2.12)", "1 Al at 1.94 (2.13)", "2 Al at 1.96 (2.13)", "1 Rh at 2.08 (1.77)"], "largest move of a host atom, Å": 2.28, "distance from the site's middle, Å": 3.42, "its distance from the nearest site, which is Rh's, Å": 1.21, "host atoms that moved over 1 Å": ["Rh by 2.28 Å, to 0.30 Å from the nearest site, which is Al's"], "swelling of the crystal at a fixed number of sites, Å³, from the stress": 0.8, "Bader charge, e": -2.24, "host atoms' median Bader charges, e": {"Rh": -2.13, "Al": 2.15}}, "search": {"starts": 7, "of which ended in this form": 1, "next lowest ends, in r²SCAN": [{"eV higher, in the large cell": 0.12, "nearest atoms": {"Al": 1, "Rh": 4}, "shortest distance, Å": 1.81}]}, "doubts": ["Some of these results are doubtful; see the notes after them."], "notes_on_the_results": {"doubts": ["Its r²SCAN energy of formation is about 0.4 eV lower than in the small cell, and so may not have converged."]}}], "where it sits": {"about": "Each place's energy over the lowest one's, in eV, with any host atom that it replaces returned to the crystal. Vibrations are left out, and this doesn't say how much dissolves. Those of the lower pairs that have a displaced host atom are left out of all this, and can be the lowest near a bound. The energies depend on the host's chemical potentials, and are given at the two outer bounds, where one of its own point defects costs nothing. A compound that forms a second phase first can stop an eV or more short of either. A functional is left out if those defects lack it, or if in it they would form by themselves. A place that is lowest at both bounds is lowest at any composition, and otherwise these don't settle it. From the small cell to the large one, the difference between the host's two chemical potentials moves in r²SCAN by about 0.4 eV at the bound that is rich in Rh and 0.4 eV at the bound that is rich in Al, so these energies may not have converged.", "at the bound that is rich in Rh": {"between the sites": {"r²SCAN": 0.65, "PBEsol": 0.42, "RPBE": 0.57}, "bound to a vacancy on the Rh site": {"r²SCAN": 0.0, "PBEsol": 0.0, "RPBE": 0.0}, "beside a vacancy on the Al site": {"r²SCAN": 0.72, "PBEsol": 0.35, "RPBE": 0.7}}, "at the bound that is rich in Al": {"between the sites": {"r²SCAN": 2.29, "PBEsol": 2.25, "RPBE": 2.08}, "bound to a vacancy on the Rh site": {"r²SCAN": 0.0, "PBEsol": 0.0, "RPBE": 0.0}, "beside a vacancy on the Al site": {"r²SCAN": 3.99, "PBEsol": 4.03, "RPBE": 3.72}}, "halfway between those": {"between the sites": {"r²SCAN": 1.47, "PBEsol": 1.33, "RPBE": 1.33}, "bound to a vacancy on the Rh site": {"r²SCAN": 0.0, "PBEsol": 0.0, "RPBE": 0.0}, "beside a vacancy on the Al site": {"r²SCAN": 2.35, "PBEsol": 2.19, "RPBE": 2.21}}}, "series": ["The resistivity of N between the sites in conductors for wiring", "The resistivity of foreign atoms between the sites of RhAl", "The resistivity of N in place of an atom in conductors for wiring", "The resistivity of foreign atoms on the Rh site of RhAl", "The resistivity of foreign atoms on the Al site of RhAl", "The resistivity of N paired with a vacancy or a displaced atom in conductors for wiring"], "structures, in r²SCAN": {"crystal": {"primitive vectors, Å": [[2.979, 0.0, 0.0], [0.0, 2.979, 0.0], [0.0, 0.0, 2.979]], "atoms, Å": ["Rh 0 0 0", "Al 1.4895 1.4895 1.4895"], "supercell, in primitive vectors": [[3, 3, 3], [-3, 3, -3], [-3, 3, 3]]}, "N between the sites": {"place in the crystal, Å": [0.0, 1.489, 1.489], "nearest atoms, from there": ["N 0 0 0", "Al 1.78 0 0", "Al -1.78 0 0", "Rh 0 -1.477 1.628", "Rh 0 -1.477 -1.628", "Rh 0 1.477 -1.628", "Rh 0 1.477 1.628", "Al -1.483 2.956 0", "Al -1.483 -2.956 0", "Al 1.483 2.956 0", "Al 1.483 -2.956 0", "Al 1.529 0 3.036", "Al 1.529 0 -3.036", "Al -1.529 0 3.036", "Al -1.529 0 -3.036", "Rh 3.012 -1.502 1.51", "Rh 3.012 -1.502 -1.51", "Rh 3.012 1.502 -1.51", "Rh -3.012 1.502 -1.51", "Rh -3.012 1.502 1.51", "Rh -3.012 -1.502 1.51", "Rh 3.012 1.502 1.51", "Rh -3.012 -1.502 -1.51"]}, "N bound to a vacancy on the Rh site": {"place in the crystal, Å": [0.0, 0.0, 0.0], "nearest atoms, from there": ["N 0 1.201 0", "Al 1.371 1.37 -1.371", "Al 1.371 1.37 1.371", "Al -1.371 1.37 -1.371", "Al -1.371 1.37 1.371", "Al -1.439 -1.458 1.439", "Al 1.439 -1.458 1.439", "Al 1.439 -1.458 -1.439", "Al -1.439 -1.458 -1.439", "Rh 0 -3.019 0", "Rh 0 -0.042 3.057", "Rh 0 -0.042 -3.057", "Rh 3.057 -0.042 0", "Rh -3.057 -0.042 0", "Rh 0 3.283 0", "Rh 2.961 -0.004 2.961", "Rh 2.961 -0.004 -2.961", "Rh -2.961 -0.004 2.961", "Rh -2.961 -0.004 -2.961", "Rh 0 2.973 -2.964", "Rh 2.964 2.973 0", "Rh -2.964 2.973 0", "Rh 0 2.973 2.964", "Rh 2.978 -2.986 0", "Rh -2.978 -2.986 0", "Rh 0 -2.986 2.978", "Rh 0 -2.986 -2.978"]}, "N beside a vacancy on the Al site": {"place in the crystal, Å": [1.489, 1.489, 1.489], "nearest atoms, from there": ["N 0 1.439 0", "Rh 1.481 1.427 -1.481", "Rh -1.481 1.427 -1.481", "Rh -1.481 1.427 1.481", "Rh 1.481 1.427 1.481", "Rh -1.502 -1.517 1.502", "Rh 1.502 -1.517 1.502", "Rh 1.502 -1.517 -1.502", "Rh -1.502 -1.517 -1.502", "Al 0 -2.926 0", "Al 0 -0.057 2.967", "Al 0 -0.057 -2.967", "Al 2.967 -0.057 0", "Al -2.967 -0.057 0", "Al 0 3.247 0", "Al 2.968 -0.015 2.968", "Al 2.968 -0.015 -2.968", "Al -2.968 -0.015 2.968", "Al -2.968 -0.015 -2.968", "Al 2.969 -2.982 0", "Al -2.969 -2.982 0", "Al 0 -2.982 2.969", "Al 0 -2.982 -2.969", "Al 0 2.987 -2.978", "Al 2.978 2.987 0", "Al -2.978 2.987 0", "Al 0 2.987 2.978"]}, "N at a vacancy of Rh, near Rh on the Al site": {"place of the site that lost its atom, Å": [1.489, 1.489, 1.489], "nearest atoms, from there": ["Rh -0.184 -0.184 0.151", "Rh 1.478 1.478 -1.488", "Rh 1.504 1.504 1.514", "Rh 1.522 -1.519 -1.523", "Rh -1.519 1.522 -1.523", "Rh 1.645 -1.52 1.493", "Rh -1.52 1.645 1.493", "Rh -1.541 -1.541 -1.625", "Al -0.125 -0.125 2.744", "Al -0.066 -2.83 0.042", "Al -2.83 -0.066 0.042", "Al -0.007 -0.007 -2.934", "Al 2.944 0.003 -0.007", "Al 0.003 2.944 -0.007", "N -1.485 -1.485 2.696", "Al -2.866 -0.108 2.876", "Al -0.108 -2.866 2.876", "Al -2.942 -2.942 0.01", "Al 2.959 2.959 0.005", "Al -0.001 2.971 -2.973", "Al 2.971 -0.001 -2.973", "Al 2.975 -0.009 2.982", "Al -0.009 2.975 2.982", "Al 0.005 -2.985 -2.992", "Al -2.985 0.005 -2.992", "Al 2.992 -2.987 -0.012", "Al -2.987 2.992 -0.012", "Al -2.855 -2.855 2.853", "Rh -4.529 -1.487 1.439", "Rh -1.487 -4.529 1.439", "Rh -1.487 -1.487 4.772"]}}, "run_times": ["r²SCAN relaxation of the perfect crystal in our DFT code (2 atoms): 7 s on 8 vCPUs (AMD EPYC).", "r²SCAN relaxations from several starts, without symmetry, in our DFT code, 4 runs (64 to 65 atoms): 288 to 1,633 s each on 16 vCPUs (AMD EPYC).", "r²SCAN relaxation in our DFT code, 5 runs (216 to 217 atoms): 186 to 661 s each on 16 vCPUs (AMD EPYC).", "r²SCAN search for lower electronic states in our DFT code, 4 runs (64 to 65 atoms): 347 to 625 s each on 16 vCPUs (AMD EPYC, AMD EPYC 9755).", "PBEsol stresses of the perfect crystal, for its volume, in our DFT code (2 atoms): 11 s on 8 vCPUs (AMD EPYC).", "PBEsol search for lower electronic states in our DFT code, 4 runs (64 to 65 atoms): 141 to 346 s each on 16 vCPUs (AMD EPYC, Intel Xeon).", "RPBE stresses of the perfect crystal, for its volume, in our DFT code (2 atoms): 11 s on 8 vCPUs (AMD EPYC).", "RPBE search for lower electronic states in our DFT code, 4 runs (64 to 65 atoms): 146 to 361 s each on 16 vCPUs (AMD EPYC, AMD EPYC 9755).", "r²SCAN residual resistivity in our DFT code, 10 runs (64 to 217 atoms): 66 to 1,479 s each on 16 vCPUs (AMD EPYC, Intel Xeon).", "PBEsol residual resistivity in our DFT code, 4 runs (216 to 217 atoms): 263 to 356 s each on 16 vCPUs (AMD EPYC).", "RPBE residual resistivity in our DFT code, 3 runs (216 to 217 atoms): 333 to 369 s each on 16 vCPUs (AMD EPYC).", "LAK stresses of the perfect crystal, for its volume, in our DFT code (2 atoms): 11 s on 8 vCPUs (AMD EPYC).", "LAK residual resistivity in our DFT code, 3 runs (216 to 217 atoms): 347 to 400 s each on 16 vCPUs (AMD EPYC).", "r²SCAN single point on the perfect supercell in our DFT code, 2 runs (64 to 216 atoms): 6 to 36 s each on 16 vCPUs (AMD EPYC).", "PBEsol single point on the perfect supercell in our DFT code (216 atoms): 30 s on 16 vCPUs (AMD EPYC).", "RPBE single point on the perfect supercell in our DFT code (216 atoms): 38 s on 16 vCPUs (AMD EPYC).", "r²SCAN stresses of the perfect crystal, for its volume, in our DFT code (2 atoms): 8 s on 8 vCPUs (AMD EPYC).", "RPBE residual resistivity in our DFT code, in which at least one calculation stopped for want of memory: 523 s on 16 vCPUs (AMD EPYC 9755).", "RPBE residual resistivity in our DFT code (216 atoms): 22 s on one H100.", "LAK residual resistivity in our DFT code, in which at least one calculation stopped for want of memory: 690 s on 16 vCPUs (AMD EPYC).", "LAK residual resistivity in our DFT code (216 atoms): 28 s on one H100."]}